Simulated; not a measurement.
{"formula": "AgIn3Bi", "space_group": "P2_1/m", "property": "optical response and colour of a metal", "method": {"name": "r²SCAN+rVV10", "program": "dft", "known_error": "In our tests on 21 metals, its reflectance near 633 nm missed the measured one by 4 percentage points in the median, but by 19 to 28 in copper, TiN and AuAl₂, and in an earlier test by 38 in VN."}, "notes": ["The spectrum is that of independent particles, without local fields or spin–orbit coupling. The free electrons' damping isn't calculated, but taken as 0.1 eV. The transitions between bands are smeared by 0.1 eV, and their lifetimes, which would smooth peaks and dips, are left out.", "A reflectance is a flat surface's at normal incidence, and the colour is that of its mirror reflection in daylight. They and ε are means over polarisations. The film is free-standing and has that mean ε, and the sunlight is AM1.5G. The sphere is far smaller than the wavelength, and a value for a range is a mean over photon energy.", "r²SCAN+rVV10 puts the filled d bands of Ag too high, so any transitions from them begin too low, in a true metal by some tenths of an eV.", "The lowest plasmon is taken as the first energy at which ε₁ rises through zero with an ε₂ under 2, or under 5 if that zero is sharp. The strongest peak of energy loss can lie far higher. Over 8 eV ε₁ often grazes zero, so the plasmon can be many eV wide, and another zero could have counted. Its energy hasn't been tested against measurement."], "caution": "The crystal's structure or ground state is in some doubt; see the notes after the results.", "values": {"unscreened_plasma_energy_of_free_electrons_eV": 5.85, "least_unscreened_plasma_energy_over_polarisations_eV": 4.69, "polarisation_of_plasmon_and_onset": "in the direction in which the crystal conducts best", "lowest_plasmon_eV": 10.98, "interband_onset_eV": null, "reflectance_percent": {"450 nm": 80, "550 nm": 79, "633 nm": 78, "650 nm": 78}, "permittivity_at_633_nm": {"ε1": -27, "ε2": 28}, "interband_ε2": {"0.5 eV": 157, "0.75 eV": 99, "1 eV": 72, "1.25 eV": 51, "1.5 eV": 39, "2 eV": 27, "3 eV": 9.0, "5 eV": 2.4}, "plasmonic_quality_−ε1/ε2_at_633_nm": 0.96, "colour_CIELAB": {"L*": 91, "a*": 0, "b*": -1, "C*": 1}, "sunlight_absorbed_by_an_opaque_piece_percent": 20, "daylight_through_a_10_nm_film_percent": 13, "width_of_hyperbolic_range_eV": 0.0, "absorption_of_a_small_sphere_in_water_um2_per_um3": {"400 to 700 nm": 7.3, "700 to 1350 nm": 2.1}, "mean_interband_ε2_from_800_to_2500_nm": 77}, "structure": {"cell": {"a": 8.985, "b": 3.441, "c": 9.03, "beta": 114.79}, "sites": [["Ag", "2e", 0.015, 0.25, 0.2525], ["In", "2e", 0.1629, 0.25, 0.619], ["In", "2e", 0.169, 0.25, 0.021], ["In", "2e", 0.4917, -0.25, 0.1422], ["Bi", "2e", 0.6776, 0.25, 0.6027]], "relaxed_in": "r²SCAN+rVV10", "starting_structure": "a calculated one from the Alexandria database"}, "ground_state": {"method": "r²SCAN+rVV10", "program": "dft", "energy_above_hull_meV_per_atom": 91, "magnetic_order": "none"}, "notes_on_the_results": {"notes": ["The free electrons' plasma energy is 5.85 eV (6.7 along b, 6.0 at 35° from a and 4.7 at 10° from c). The plasmon is given for light polarised in the direction in which the crystal conducts best. With the transitions between bands, the lowest plasmon lies at 10.98 eV, where that polarisation's ε₁ rises through zero and ε₂, with the free electrons' part, is 0.52.", "For light polarised in the direction in which the crystal conducts best, the ε₂ of the transitions between bands is already over 1 at 0.3 eV, the lowest energy that is looked at, so no onset is given. A clear window, in which it stays under 1 just above the plasmon, is looked for only where the plasmon lies under 5 eV.", "At 633 nm, depending on the polarisation, the reflectance runs from 75 to 81%, a contrast of 6 points.", "The absorption of a small sphere of it in water has no strong, clear peak between 0.5 and 5 eV, but rises to 142 μm² per μm³ by 5 eV. The sphere's plasmon needs ε₁ near −3.5 and a small ε₂.", "The remaining notes are on the crystal's structure and ground state.", "The crystal's relaxation moved far from the starting structure."]}, "run_times": {"this_property": ["r²SCAN+rVV10 single point with independent-particle optics (10 atoms, 240 k-points, 120-point k-mesh for the optics, 147 bands, k·p interpolation between the k-points): 51 s on 16 vCPUs (AMD EPYC)."]}}